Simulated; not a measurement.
{"material": "NbAu₂ on ZnSe(001)", "family": "metallic compounds on III–V and II–VI semiconductors", "design": {"semiconductor": "ZnSe", "face": "(001)", "contact": "NbAu2"}, "name": "NbAu₂ on ZnSe(001)", "semiconductor": "ZnSe", "semiconductor_face": "(001)", "contact": "NbAu2", "contact_structure": "relaxed from COD 1510446", "contact_space_group": "P6/mmm", "spin": "none, so any magnetic order is left out", "terminating_element": null, "segregated_element": null, "method": "Periodic cells of alternating semiconductor and contact, each with two interfaces and its own orientation of the contact, which takes the strain. The learned potential PET-MAD chose each cell's endings and arrangement. Our DFT code then relaxed all but the semiconductor's middle in r²SCAN (PAW, 480 eV). A barrier joins r²SCAN's Fermi level to the bulk's HSE06 band edges through the electrostatic potential in that middle, with spin–orbit coupling in the valence edge. It and the interface energy are means of the cell's two interfaces. The interface energy is against the bulk semiconductor and the strained contact, whose strain energy is the learned potential's, at the chemical potentials given, which are in the middle of any range that is left free, and against the pure element for any added atoms. That with no reservoir has each cell at the potentials that favour it least, of those that the two crystals allow. A relaxation has settled once its forces are under 0.12 eV/Å and the next step promises under 0.03 eV, or once they are under 0.35 eV/Å and two steps have gained under 0.03 eV.", "check_against_measurements": {"summary": "This method failed its comparison with measurements on such contacts. Against 47 published barriers of cleanly laid contacts on III–V crystals, nearly all pure metals and two on an antimony-covered face, it was 0.30 eV off (root mean square), and 0.19 eV too low on average. The difference between two contacts on one crystal was 0.22 eV off, which is worse than the 0.17 eV of predicting none, though the difference between two semiconductors under one metal did beat that. These compounds, the ordered alloys and interface energies are unchecked. So these values are this method's, and aren't known to be a real contact's.", "properties": {}}, "notes": ["every interface is clean and at 0 K; the search lets the outer 3 to 4 Å of each crystal mix, which for a reactive metal can take up most or all of the contact, as that may be only 11 Å thick", "the search is short and can miss the lowest arrangement, and the barriers have no image lowering or band bending", "the k-mesh is shifted to leave out the zone's centre, so states at a band's very edge aren't sampled; a negative barrier means that the Fermi level lies in the band, and its size is rough", "VASP supplied the band edges' small steps from the k-mesh to the true extrema, and the spin–orbit shift", "the comparison with measurements above has no II–VI crystal; in a separate one, electron barriers on ZnS, ZnTe and CdTe were nearly 0.4 eV too low"], "caution": "Some of these results are doubtful; see the notes after them.", "electron_barrier_eV": 1.32, "hole_barrier_eV": 0.97, "hse06_band_gap_eV": 2.29, "interface_energy_J_per_m2": 1.11, "interface_energy_with_no_reservoir_J_per_m2": 1.71, "values_are": "means over the cells", "cells_without_a_result": 0, "barrier_standard_error_eV": 0.14, "barrier_standard_error_is": "from the difference between a cell's two interfaces", "chemical_potentials_against_the_elements_eV": {"Zn": -0.85, "Se": -0.85, "Nb": -0.25, "Au": -0.13}, "cells": [{"contact_face": "(0001)", "contact_strains_percent": [3.2, -0.7], "area_angstrom2": 96.3, "formula": "Au51Nb29Se54Zn48", "electron_barrier_eV": 0.97, "hole_barrier_eV": 1.32, "interface_energy_J_per_m2": 1.0, "rough_electron_barriers_at_the_semiconductors_upper_and_lower_faces_from_the_field_in_its_middle_eV": [0.86, 1.08], "k_mesh": [4, 2, 1], "largest_force_eV_per_angstrom": 0.091, "relaxation_settled": true, "thickest_mixed_layer_angstrom": 0.0, "contact_atoms": 80, "contact_atoms_over_3.6_angstrom_from_the_semiconductors": 52, "structure_from_the_learned_potential": {"lattice_angstrom": [[-8.015, 0.0, 0.0], [-4.007, -12.022, 0.0], [1.972, -2.468, 39.856]], "species": ["Nb", "Nb", "Nb", "Nb", "Nb", "Au", "Au", "Au", "Au", "Au", "Au", "Au", "Au", "Au", "Au", "Nb", "Nb", "Nb", "Nb", "Nb", "Au", "Se", "Se", "Se", "Se", "Se", "Se", "Zn", "Zn", "Zn", "Zn", "Zn", "Zn", "Se", "Se", "Se", "Se", "Se", "Se", "Zn", "Zn", "Zn", "Zn", "Zn", "Zn", "Se", "Se", "Se", "Se", "Se", "Se", "Zn", "Zn", "Zn", "Zn", "Zn", "Zn", "Se", "Se", "Se", "Se", "Se", "Se", "Zn", "Zn", "Zn", "Zn", "Zn", "Zn", "Se", "Se", "Se", "Se", "Se", "Se", "Zn", "Zn", "Zn", "Zn", "Zn", "Zn", "Se", "Se", "Se", "Se", "Se", "Se", "Zn", "Zn", "Zn", "Zn", "Zn", "Zn", "Se", "Se", "Se", "Se", "Se", "Se", "Zn", "Zn", "Zn", "Zn", "Zn", "Zn", "Se", "Se", "Se", "Se", "Se", "Se", "Zn", "Zn", "Zn", "Zn", "Zn", "Zn", "Se", "Se", "Se", "Se", "Se", "Se", "Nb", "Nb", "Nb", "Nb", "Au", "Au", "Au", "Au", "Au", "Au", "Au", "Au", "Au", "Au", "Nb", "Nb", "Nb", "Nb", "Nb", "Au", "Au", "Au", "Au", "Au", "Au", "Au", "Au", "Au", "Au", "Nb", "Nb", "Nb", "Nb", "Nb", "Au", "Au", "Au", "Au", "Au", "Au", "Au", "Au", "Au", "Au", "Nb", "Nb", "Nb", "Nb", "Nb", "Au", "Au", "Au", "Au", "Au", "Au", "Au", "Au", "Au", "Au"], "cartesian_positions_angstrom": [[-8.0, -6.356, -16.272], [-8.001, -1.585, -16.25], [-8.003, -11.18, -15.961], [-3.996, -8.833, -15.918], [-3.996, -3.987, -16.024], [-5.354, -6.414, -14.608], [-2.628, -6.416, -14.602], [-1.396, -4.004, -14.548], [-5.35, -1.599, -14.587], [-2.631, -1.593, -14.583], [-6.593, -4.005, -14.548], [-5.36, -11.217, -14.369], [-10.64, -11.224, -14.376], [-9.371, -8.819, -14.315], [-6.635, -8.813, -14.327], [-8.001, -6.391, -13.688], [-8.0, -1.613, -13.68], [-8.005, -11.433, -13.312], [-3.996, -3.997, -13.389], [-3.999, -8.531, -13.27], [-8.006, -4.009, -12.119], [-4.005, -6.13, -11.604], [-4.002, -1.863, -11.609], [-4.005, -10.095, -11.286], [-8.013, -9.953, -11.268], [-8.014, -6.342, -11.138], [-8.01, -1.678, -11.134], [-5.851, -6.056, -9.935], [-2.161, -6.057, -9.933], [-10.022, -10.02, -9.874], [-6.002, -10.018, -9.876], [-5.841, -1.955, -9.939], [-2.166, -1.956, -9.937], [-5.971, -4.005, -8.588], [-2.04, -4.005, -8.588], [-10.05, -8.016, -8.469], [-5.976, -8.016, -8.469], [-6.039, -12.02, -8.47], [-9.986, -12.021, -8.469], [-8.012, -4.006, -7.162], [-8.012, -7.983, -7.09], [-8.012, -0.032, -7.088], [-4.005, -4.005, -7.099], [-4.005, -8.037, -7.03], [-8.011, -11.997, -7.033], [-8.015, -5.978, -5.69], [-8.014, -2.036, -5.688], [-4.007, -6.0, -5.665], [-4.007, -2.011, -5.665], [-8.014, -9.982, -5.656], [-4.007, -10.055, -5.655], [-6.011, -10.018, -4.25], [-6.011, -6.011, -4.25], [-10.018, -10.018, -4.25], [-2.004, -6.011, -4.25], [-2.004, -2.004, -4.25], [-6.011, -2.004, -4.25], [-6.011, -8.014, -2.834], [-6.011, -4.007, -2.834], [-10.018, -8.014, -2.834], [-2.004, -4.007, -2.834], [-2.004, 0.0, -2.834], [-6.011, 0.0, -2.834], [0.0, 0.0, -1.417], [-4.007, -8.014, -1.417], [-4.007, 0.0, -1.417], [-8.014, -8.014, -1.417], [-8.014, -4.007, -1.417], [-4.007, -4.007, -1.417], [-4.007, -10.018, 0.0], [-4.007, -6.011, 0.0], [-8.014, -10.018, 0.0], [-8.014, -6.011, 0.0], [-8.014, -2.004, 0.0], [-4.007, -2.004, 0.0], [-6.011, -2.004, 1.417], [-10.018, -10.018, 1.417], [-2.004, -2.004, 1.417], [-6.011, -10.018, 1.417], [-6.011, -6.011, 1.417], [-2.004, -6.011, 1.417], [-6.011, 0.0, 2.834], [-10.018, -8.014, 2.834], [-2.004, 0.0, 2.834], [-6.011, -8.014, 2.834], [-6.011, -4.007, 2.834], [-2.004, -4.007, 2.834], [-4.007, -4.007, 4.25], [-4.007, 0.0, 4.25], [-8.014, -4.007, 4.25], [0.0, 0.0, 4.25], [-4.007, -8.014, 4.25], [-8.014, -8.014, 4.25], [-4.021, -2.009, 5.677], [-8.017, -10.018, 5.658], [-8.006, -2.009, 5.677], [-4.008, -10.018, 5.658], [-4.022, -6.007, 5.679], [-8.005, -6.007, 5.68], [-6.012, -9.986, 7.06], [-10.02, -10.048, 7.062], [-2.006, -2.032, 7.069], [-2.006, -5.985, 7.072], [-6.013, -6.004, 7.123], [-6.013, -2.013, 7.117], [-6.014, -12.014, 8.433], [-10.022, -8.023, 8.441], [-2.008, -4.007, 8.542], [-6.013, -8.027, 8.538], [-6.014, 0.006, 8.53], [-6.016, -4.006, 8.571], [-4.07, -12.011, 9.875], [-7.958, -12.008, 9.875], [-8.076, -8.034, 9.885], [-3.952, -8.036, 9.888], [-4.0, -3.99, 9.978], [-8.032, -3.993, 9.982], [-8.036, -10.028, 11.36], [-4.001, -10.032, 11.361], [-3.998, -1.934, 11.37], [-4.002, -6.064, 11.357], [-8.031, -1.937, 11.373], [-8.02, -6.068, 11.361], [-10.025, -11.221, 12.987], [-6.018, -8.999, 12.979], [-10.023, -6.377, 13.007], [-2.01, -1.74, 13.059], [-3.339, -8.864, 14.117], [-7.353, -11.309, 14.152], [-4.674, -11.307, 14.153], [-8.686, -8.863, 14.116], [-7.347, -6.514, 14.112], [-4.682, -6.518, 14.108], [-7.352, -1.644, 14.192], [-4.682, -1.641, 14.188], [-3.366, -4.072, 14.165], [-8.673, -4.073, 14.163], [-6.02, -4.043, 15.492], [-10.023, -11.268, 15.565], [-6.016, -8.86, 15.535], [-10.024, -6.467, 15.607], [-2.011, -1.632, 15.675], [-4.667, -6.444, 16.896], [-8.673, -4.045, 16.95], [-4.667, -1.645, 16.982], [-4.661, -11.262, 16.993], [-8.671, -8.858, 16.93], [-7.371, -6.445, 16.905], [-3.362, -4.046, 16.953], [-7.37, -1.644, 16.991], [-7.373, -11.264, 16.996], [-3.364, -8.857, 16.934], [-6.021, -8.854, 18.279], [-10.03, -6.441, 18.316], [-6.02, -4.049, 18.185], [-2.016, -1.646, 18.367], [-10.03, -11.283, 18.408], [-4.669, -6.458, 19.661], [-8.675, -4.051, 19.69], [-4.667, -1.647, 19.753], [-4.672, -11.27, 19.772], [-8.68, -8.87, 19.672], [-7.378, -6.458, 19.667], [-3.369, -4.052, 19.692], [-7.381, -1.644, 19.761], [-7.377, -11.272, 19.776], [-3.365, -8.869, 19.675], [-6.026, -8.854, 21.004], [-10.033, -6.452, 21.058], [-6.025, -4.036, 21.025], [-2.019, -1.617, 21.199], [-10.034, -11.27, 21.151], [-4.666, -6.444, 22.447], [-8.69, -4.034, 22.434], [-4.673, -1.63, 22.554], [-4.669, -11.263, 22.587], [-8.689, -8.861, 22.424], [-7.389, -6.444, 22.451], [-3.366, -4.035, 22.434], [-7.383, -1.63, 22.56], [-7.385, -11.263, 22.593], [-3.366, -8.86, 22.424]]}, "structure_relaxed_in_r2scan": {"lattice_angstrom": [[-8.015, 0.0, 0.0], [-4.007, -12.022, 0.0], [1.987, -2.438, 39.829]], "species": ["Nb", "Nb", "Nb", "Nb", "Nb", "Au", "Au", "Au", "Au", "Au", "Au", "Au", "Au", "Au", "Au", "Nb", "Nb", "Nb", "Nb", "Nb", "Au", "Se", "Se", "Se", "Se", "Se", "Se", "Zn", "Zn", "Zn", "Zn", "Zn", "Zn", "Se", "Se", "Se", "Se", "Se", "Se", "Zn", "Zn", "Zn", "Zn", "Zn", "Zn", "Se", "Se", "Se", "Se", "Se", "Se", "Zn", "Zn", "Zn", "Zn", "Zn", "Zn", "Se", "Se", "Se", "Se", "Se", "Se", "Zn", "Zn", "Zn", "Zn", "Zn", "Zn", "Se", "Se", "Se", "Se", "Se", "Se", "Zn", "Zn", "Zn", "Zn", "Zn", "Zn", "Se", "Se", "Se", "Se", "Se", "Se", "Zn", "Zn", "Zn", "Zn", "Zn", "Zn", "Se", "Se", "Se", "Se", "Se", "Se", "Zn", "Zn", "Zn", "Zn", "Zn", "Zn", "Se", "Se", "Se", "Se", "Se", "Se", "Zn", "Zn", "Zn", "Zn", "Zn", "Zn", "Se", "Se", "Se", "Se", "Se", "Se", "Nb", "Nb", "Nb", "Nb", "Au", "Au", "Au", "Au", "Au", "Au", "Au", "Au", "Au", "Au", "Nb", "Nb", "Nb", "Nb", "Nb", "Au", "Au", "Au", "Au", "Au", "Au", "Au", "Au", "Au", "Au", "Nb", "Nb", "Nb", "Nb", "Nb", "Au", "Au", "Au", "Au", "Au", "Au", "Au", "Au", "Au", "Au", "Nb", "Nb", "Nb", "Nb", "Nb", "Au", "Au", "Au", "Au", "Au", "Au", "Au", "Au", "Au", "Au"], "cartesian_positions_angstrom": [[-8.005, -6.429, -16.278], [-8.001, -1.609, -16.321], [-8.001, -11.168, -15.999], [-3.996, -8.861, -15.999], [-3.996, -4.015, -16.026], [-5.354, -6.419, -14.572], [-2.63, -6.418, -14.561], [-1.386, -4.008, -14.546], [-5.357, -1.598, -14.59], [-2.63, -1.596, -14.586], [-6.603, -4.012, -14.541], [-5.354, -11.216, -14.4], [-10.648, -11.217, -14.402], [-9.361, -8.817, -14.405], [-6.642, -8.815, -14.403], [-7.996, -6.402, -13.651], [-7.999, -1.622, -13.703], [-8.004, -11.463, -13.344], [-3.994, -4.011, -13.378], [-3.992, -8.584, -13.348], [-8.001, -3.999, -12.117], [-4.012, -6.12, -11.546], [-4.0, -1.878, -11.564], [-4.009, -10.102, -11.289], [-8.017, -9.917, -11.303], [-8.024, -6.299, -11.052], [-8.01, -1.656, -11.13], [-5.85, -6.04, -9.912], [-2.179, -6.039, -9.908], [-10.019, -10.005, -9.919], [-6.015, -10.004, -9.92], [-5.844, -1.945, -9.938], [-2.162, -1.945, -9.935], [-5.972, -3.986, -8.559], [-2.043, -3.986, -8.557], [-10.054, -8.019, -8.46], [-5.979, -8.018, -8.461], [-6.04, -12.002, -8.471], [-9.986, -12.004, -8.471], [-8.014, -4.0, -7.158], [-8.016, -7.977, -7.097], [-8.013, -0.029, -7.1], [-4.008, -3.994, -7.084], [-4.009, -8.043, -7.028], [-8.013, -11.987, -7.038], [-8.015, -5.977, -5.682], [-8.014, -2.026, -5.681], [-4.008, -6.001, -5.661], [-4.007, -1.997, -5.656], [-8.014, -9.978, -5.652], [-4.007, -10.055, -5.649], [-6.011, -10.018, -4.25], [-6.011, -6.011, -4.25], [-10.018, -10.018, -4.25], [-2.004, -6.011, -4.25], [-2.004, -2.004, -4.25], [-6.011, -2.004, -4.25], [-6.011, -8.014, -2.834], [-6.011, -4.007, -2.834], [-10.018, -8.014, -2.834], [-2.004, -4.007, -2.834], [-2.004, 0.0, -2.834], [-6.011, 0.0, -2.834], [0.0, 0.0, -1.417], [-4.007, -8.014, -1.417], [-4.007, 0.0, -1.417], [-8.014, -8.014, -1.417], [-8.014, -4.007, -1.417], [-4.007, -4.007, -1.417], [-4.007, -10.018, 0.0], [-4.007, -6.011, 0.0], [-8.014, -10.018, 0.0], [-8.014, -6.011, 0.0], [-8.014, -2.004, 0.0], [-4.007, -2.004, 0.0], [-6.011, -2.004, 1.417], [-10.018, -10.018, 1.417], [-2.004, -2.004, 1.417], [-6.011, -10.018, 1.417], [-6.011, -6.011, 1.417], [-2.004, -6.011, 1.417], [-6.011, 0.0, 2.834], [-10.018, -8.014, 2.834], [-2.004, 0.0, 2.834], [-6.011, -8.014, 2.834], [-6.011, -4.007, 2.834], [-2.004, -4.007, 2.834], [-4.007, -4.007, 4.25], [-4.007, 0.0, 4.25], [-8.014, -4.007, 4.25], [0.0, 0.0, 4.25], [-4.007, -8.014, 4.25], [-8.014, -8.014, 4.25], [-4.018, -2.016, 5.68], [-8.015, -10.019, 5.661], [-8.005, -2.016, 5.679], [-4.008, -10.019, 5.661], [-4.018, -6.0, 5.68], [-8.005, -6.0, 5.681], [-6.011, -9.994, 7.069], [-10.018, -10.05, 7.069], [-2.004, -2.053, 7.076], [-2.004, -5.967, 7.078], [-6.012, -5.994, 7.123], [-6.012, -2.028, 7.121], [-6.01, -12.039, 8.43], [-10.019, -8.005, 8.428], [-2.003, -4.009, 8.589], [-6.012, -8.017, 8.517], [-6.01, -0.009, 8.517], [-6.011, -4.01, 8.596], [-4.065, -12.009, 9.88], [-7.957, -12.01, 9.88], [-8.073, -8.04, 9.88], [-3.95, -8.041, 9.88], [-4.003, -4.007, 10.043], [-8.019, -4.007, 10.044], [-8.027, -10.028, 11.301], [-4.0, -10.026, 11.302], [-4.071, -1.931, 11.415], [-4.068, -6.09, 11.401], [-7.956, -1.932, 11.416], [-7.955, -6.091, 11.403], [-10.021, -11.201, 13.0], [-6.016, -8.948, 12.98], [-10.02, -6.419, 12.988], [-2.006, -1.644, 13.011], [-3.348, -8.842, 14.096], [-7.357, -11.272, 14.114], [-4.673, -11.272, 14.113], [-8.681, -8.839, 14.096], [-7.356, -6.472, 14.072], [-4.672, -6.475, 14.067], [-7.355, -1.621, 14.105], [-4.671, -1.622, 14.105], [-3.357, -4.045, 14.133], [-8.671, -4.043, 14.132], [-6.016, -4.037, 15.542], [-10.024, -11.249, 15.561], [-6.014, -8.843, 15.551], [-10.023, -6.437, 15.579], [-2.009, -1.651, 15.615], [-4.657, -6.442, 16.849], [-8.674, -4.043, 16.922], [-4.661, -1.635, 16.889], [-4.66, -11.256, 16.946], [-8.67, -8.851, 16.92], [-7.372, -6.445, 16.852], [-3.357, -4.039, 16.922], [-7.374, -1.638, 16.887], [-7.37, -11.256, 16.947], [-3.364, -8.851, 16.918], [-6.02, -8.849, 18.295], [-10.024, -6.449, 18.359], [-6.016, -4.043, 18.105], [-2.008, -1.638, 18.393], [-10.022, -11.267, 18.379], [-4.665, -6.454, 19.636], [-8.664, -4.046, 19.67], [-4.665, -1.638, 19.68], [-4.664, -11.262, 19.727], [-8.676, -8.863, 19.679], [-7.37, -6.457, 19.637], [-3.37, -4.045, 19.67], [-7.367, -1.64, 19.678], [-7.366, -11.261, 19.728], [-3.361, -8.862, 19.674], [-6.017, -8.849, 20.915], [-10.024, -6.452, 20.966], [-6.017, -4.044, 20.976], [-2.01, -1.652, 21.011], [-10.022, -11.256, 21.013], [-4.656, -6.457, 22.441], [-8.678, -4.042, 22.423], [-4.656, -1.64, 22.505], [-4.657, -11.269, 22.53], [-8.677, -8.863, 22.439], [-7.379, -6.455, 22.438], [-3.354, -4.046, 22.422], [-7.374, -1.638, 22.505], [-7.377, -11.269, 22.529], [-3.358, -8.865, 22.432]]}}, {"contact_face": "(11-20)", "contact_strains_percent": [-0.7, -2.6], "area_angstrom2": 64.2, "formula": "Au32Nb16Se36Zn31", "electron_barrier_eV": 1.34, "hole_barrier_eV": 0.95, "interface_energy_J_per_m2": 1.17, "rough_electron_barriers_at_the_semiconductors_upper_and_lower_faces_from_the_field_in_its_middle_eV": [1.87, 0.82], "k_mesh": [4, 4, 1], "largest_force_eV_per_angstrom": 0.088, "relaxation_settled": true, "thickest_mixed_layer_angstrom": 0.0, "contact_atoms": 48, "contact_atoms_over_3.6_angstrom_from_the_semiconductors": 35, "structure_from_the_learned_potential": {"lattice_angstrom": [[8.015, 0.0, 0.0], [0.0, 8.015, 0.0], [-3.194, 0.012, 37.792]], "species": ["Nb", "Nb", "Nb", "Au", "Au", "Au", "Au", "Au", "Au", "Au", "Au", "Au", "Nb", "Au", "Se", "Se", "Se", "Se", "Zn", "Zn", "Zn", "Zn", "Se", "Se", "Se", "Se", "Zn", "Zn", "Zn", "Zn", "Se", "Se", "Se", "Se", "Zn", "Zn", "Zn", "Zn", "Se", "Se", "Se", "Se", "Zn", "Zn", "Zn", "Zn", "Se", "Se", "Se", "Se", "Zn", "Zn", "Zn", "Zn", "Se", "Se", "Se", "Se", "Zn", "Zn", "Zn", "Zn", "Se", "Se", "Se", "Se", "Zn", "Zn", "Zn", "Zn", "Se", "Se", "Se", "Se", "Zn", "Zn", "Zn", "Se", "Se", "Se", "Se", "Nb", "Nb", "Nb", "Au", "Au", "Au", "Au", "Au", "Au", "Au", "Nb", "Au", "Au", "Au", "Nb", "Nb", "Nb", "Nb", "Nb", "Au", "Au", "Au", "Au", "Au", "Au", "Nb", "Nb", "Nb", "Au", "Au", "Au", "Au", "Au", "Au"], "cartesian_positions_angstrom": [[0.737, 5.33, -15.486], [0.735, 2.68, -15.486], [0.755, 8.011, -15.409], [3.439, 1.336, -15.291], [3.439, 6.67, -15.288], [3.33, 4.004, -15.15], [6.166, 4.006, -15.166], [6.168, 6.67, -15.085], [6.168, 1.34, -15.081], [1.811, 1.444, -13.134], [1.806, 6.576, -13.132], [0.294, 4.008, -13.108], [4.449, 8.017, -13.0], [7.165, 8.01, -12.806], [4.056, 1.978, -11.485], [4.056, 6.035, -11.487], [7.936, 2.105, -11.268], [7.936, 5.908, -11.267], [1.978, 1.976, -9.962], [1.981, 6.042, -9.964], [5.961, 1.992, -9.854], [5.96, 6.026, -9.853], [2.051, 4.009, -8.566], [2.032, 8.015, -8.531], [6.004, 8.016, -8.47], [5.97, 4.008, -8.485], [0.034, 4.008, -7.128], [0.034, 0.0, -7.082], [3.98, 4.008, -7.057], [3.995, 8.015, -7.062], [4.002, 6.012, -5.667], [4.002, 2.003, -5.667], [0.006, 6.0, -5.693], [0.006, 2.014, -5.694], [6.011, 2.004, -4.25], [6.011, 6.011, -4.25], [2.004, 2.004, -4.25], [2.004, 6.011, -4.25], [6.011, 4.007, -2.834], [6.011, 8.014, -2.834], [2.004, 4.007, -2.834], [2.004, 8.014, -2.834], [0.0, 8.014, -1.417], [0.0, 4.007, -1.417], [4.007, 8.014, -1.417], [4.007, 4.007, -1.417], [0.0, 2.004, 0.0], [0.0, 6.011, 0.0], [4.007, 2.004, 0.0], [4.007, 6.011, 0.0], [2.004, 6.011, 1.417], [2.004, 2.004, 1.417], [6.011, 6.011, 1.417], [6.011, 2.004, 1.417], [2.004, 8.014, 2.834], [2.004, 4.007, 2.834], [6.011, 8.014, 2.834], [6.011, 4.007, 2.834], [4.007, 4.007, 4.25], [4.007, 8.014, 4.25], [0.0, 4.007, 4.25], [0.0, 0.0, 4.25], [3.993, 6.013, 5.671], [3.994, 2.001, 5.67], [0.008, 6.016, 5.648], [0.01, 1.998, 5.648], [6.018, 5.894, 7.063], [6.018, 2.118, 7.063], [1.991, 5.912, 7.116], [1.994, 2.105, 7.117], [6.039, 8.013, 8.404], [2.032, 0.0, 8.52], [6.154, 4.006, 8.543], [1.785, 4.008, 8.586], [3.967, 4.008, 9.444], [8.0, 0.004, 9.799], [4.094, 0.0, 9.867], [4.13, 2.107, 11.148], [4.134, 5.907, 11.147], [7.834, 6.017, 11.447], [7.833, 1.995, 11.451], [5.848, 2.627, 13.019], [5.851, 5.387, 13.021], [0.031, 8.012, 13.029], [2.534, 1.433, 13.138], [2.541, 6.581, 13.139], [0.554, 4.011, 13.228], [5.221, 8.013, 13.412], [3.459, 4.005, 13.836], [7.05, 1.366, 15.34], [7.05, 6.654, 15.348], [1.616, -0.001, 15.407], [4.287, 1.768, 15.445], [4.289, 6.245, 15.445], [6.638, 4.009, 15.465], [1.504, 2.706, 15.525], [1.503, 5.311, 15.525], [5.631, 5.369, 17.834], [5.574, 0.004, 17.732], [5.629, 2.653, 17.834], [3.088, 4.015, 17.521], [2.943, 6.683, 17.77], [2.94, 1.347, 17.773], [0.311, 4.01, 17.799], [0.251, 6.684, 17.816], [0.247, 1.336, 17.812], [1.568, 5.351, 20.306], [1.558, 0.007, 20.163], [1.568, 2.678, 20.305], [6.926, 4.017, 20.119], [6.895, 6.692, 20.123], [6.893, 1.343, 20.121], [4.17, 4.014, 20.053], [4.168, 6.686, 20.177], [4.166, 1.343, 20.18]]}, "structure_relaxed_in_r2scan": {"lattice_angstrom": [[8.015, 0.0, 0.0], [0.0, 8.015, 0.0], [-3.181, 0.006, 37.802]], "species": ["Nb", "Nb", "Nb", "Au", "Au", "Au", "Au", "Au", "Au", "Au", "Au", "Au", "Nb", "Au", "Se", "Se", "Se", "Se", "Zn", "Zn", "Zn", "Zn", "Se", "Se", "Se", "Se", "Zn", "Zn", "Zn", "Zn", "Se", "Se", "Se", "Se", "Zn", "Zn", "Zn", "Zn", "Se", "Se", "Se", "Se", "Zn", "Zn", "Zn", "Zn", "Se", "Se", "Se", "Se", "Zn", "Zn", "Zn", "Zn", "Se", "Se", "Se", "Se", "Zn", "Zn", "Zn", "Zn", "Se", "Se", "Se", "Se", "Zn", "Zn", "Zn", "Zn", "Se", "Se", "Se", "Se", "Zn", "Zn", "Zn", "Se", "Se", "Se", "Se", "Nb", "Nb", "Nb", "Au", "Au", "Au", "Au", "Au", "Au", "Au", "Nb", "Au", "Au", "Au", "Nb", "Nb", "Nb", "Nb", "Nb", "Au", "Au", "Au", "Au", "Au", "Au", "Nb", "Nb", "Nb", "Au", "Au", "Au", "Au", "Au", "Au"], "cartesian_positions_angstrom": [[0.762, 5.328, -15.538], [0.761, 2.684, -15.539], [0.75, 8.014, -15.417], [3.444, 1.341, -15.294], [3.443, 6.67, -15.292], [3.357, 4.005, -15.179], [6.168, 4.006, -15.226], [6.174, 6.673, -15.099], [6.174, 1.339, -15.101], [1.753, 1.466, -13.162], [1.75, 6.554, -13.16], [0.199, 4.006, -13.192], [4.419, 8.015, -13.012], [7.121, 8.015, -12.823], [4.049, 1.975, -11.475], [4.05, 6.04, -11.476], [7.951, 2.098, -11.285], [7.953, 5.913, -11.285], [1.982, 1.977, -9.955], [1.984, 6.038, -9.955], [5.94, 1.981, -9.87], [5.94, 6.036, -9.871], [2.058, 4.008, -8.561], [2.035, 8.015, -8.524], [6.012, 8.015, -8.468], [5.977, 4.009, -8.501], [0.032, 4.008, -7.136], [0.034, 0.0, -7.079], [3.997, 4.008, -7.058], [4.003, 8.015, -7.059], [4.005, 6.012, -5.664], [4.005, 2.003, -5.664], [0.006, 5.999, -5.694], [0.006, 2.016, -5.694], [6.011, 2.004, -4.25], [6.011, 6.011, -4.25], [2.004, 2.004, -4.25], [2.004, 6.011, -4.25], [6.011, 4.007, -2.834], [6.011, 8.014, -2.834], [2.004, 4.007, -2.834], [2.004, 8.014, -2.834], [0.0, 8.014, -1.417], [0.0, 4.007, -1.417], [4.007, 8.014, -1.417], [4.007, 4.007, -1.417], [0.0, 2.004, 0.0], [0.0, 6.011, 0.0], [4.007, 2.004, 0.0], [4.007, 6.011, 0.0], [2.004, 6.011, 1.417], [2.004, 2.004, 1.417], [6.011, 6.011, 1.417], [6.011, 2.004, 1.417], [2.004, 8.014, 2.834], [2.004, 4.007, 2.834], [6.011, 8.014, 2.834], [6.011, 4.007, 2.834], [4.007, 4.007, 4.25], [4.007, 8.014, 4.25], [0.0, 4.007, 4.25], [0.0, 0.0, 4.25], [3.987, 6.012, 5.667], [3.987, 2.003, 5.667], [0.007, 6.014, 5.647], [0.007, 2.001, 5.646], [6.01, 5.88, 7.056], [6.011, 2.136, 7.056], [1.988, 5.91, 7.118], [1.988, 2.107, 7.117], [6.03, 8.016, 8.386], [2.019, 0.002, 8.519], [6.15, 4.008, 8.553], [1.773, 4.009, 8.582], [3.956, 4.01, 9.462], [7.973, 0.003, 9.776], [4.094, 0.003, 9.836], [4.112, 2.09, 11.156], [4.112, 5.93, 11.156], [7.815, 6.04, 11.468], [7.815, 1.981, 11.468], [5.832, 2.631, 13.008], [5.833, 5.391, 13.008], [0.127, 8.017, 13.079], [2.594, 1.403, 13.198], [2.595, 6.619, 13.198], [0.48, 4.012, 13.254], [5.234, 8.018, 13.574], [3.318, 4.011, 13.736], [7.046, 1.362, 15.346], [7.046, 6.661, 15.347], [1.672, 0.004, 15.476], [4.309, 1.94, 15.459], [4.309, 6.081, 15.46], [6.654, 4.011, 15.483], [1.472, 2.694, 15.509], [1.473, 5.33, 15.508], [5.653, 5.384, 17.858], [5.604, 0.005, 17.76], [5.652, 2.641, 17.857], [3.095, 4.012, 17.499], [2.978, 6.676, 17.766], [2.978, 1.348, 17.765], [0.323, 4.012, 17.787], [0.273, 6.687, 17.806], [0.272, 1.337, 17.805], [1.592, 5.357, 20.323], [1.575, 0.005, 20.101], [1.593, 2.668, 20.319], [6.958, 4.013, 20.119], [6.934, 6.691, 20.123], [6.934, 1.335, 20.122], [4.187, 4.013, 20.042], [4.193, 6.689, 20.173], [4.193, 1.336, 20.172]]}}, {"contact_face": "(10-10)", "contact_strains_percent": [3.3, 1.3], "area_angstrom2": 80.3, "formula": "Au49Nb18Se45Zn41", "electron_barrier_eV": 1.52, "hole_barrier_eV": 0.77, "interface_energy_J_per_m2": 1.27, "k_mesh": [6, 2, 1], "largest_force_eV_per_angstrom": 0.107, "relaxation_settled": true, "thickest_mixed_layer_angstrom": 0.5, "contact_atoms": 67, "contact_atoms_over_3.6_angstrom_from_the_semiconductors": 49, "structure_from_the_learned_potential": {"lattice_angstrom": [[4.007, 4.007, 0.0], [-12.022, 8.015, 0.0], [6.418, -2.385, 40.192]], "species": ["Nb", "Nb", "Nb", "Nb", "Nb", "Nb", "Au", "Au", "Au", "Au", "Au", "Au", "Au", "Au", "Au", "Au", "Au", "Au", "Au", "Se", "Se", "Se", "Se", "Se", "Zn", "Zn", "Zn", "Zn", "Zn", "Se", "Se", "Se", "Se", "Se", "Zn", "Zn", "Zn", "Zn", "Zn", "Se", "Se", "Se", "Se", "Se", "Zn", "Zn", "Zn", "Zn", "Zn", "Se", "Se", "Se", "Se", "Se", "Zn", "Zn", "Zn", "Zn", "Zn", "Se", "Se", "Se", "Se", "Se", "Zn", "Zn", "Zn", "Zn", "Zn", "Se", "Se", "Se", "Se", "Se", "Zn", "Zn", "Zn", "Zn", "Zn", "Se", "Se", "Se", "Se", "Se", "Zn", "Zn", "Zn", "Zn", "Zn", "Se", "Se", "Se", "Se", "Se", "Zn", "Zn", "Zn", "Zn", "Zn", "Se", "Se", "Se", "Se", "Se", "Au", "Zn", "Au", "Au", "Au", "Au", "Au", "Au", "Au", "Au", "Au", "Au", "Au", "Nb", "Nb", "Nb", "Nb", "Nb", "Nb", "Au", "Au", "Au", "Au", "Au", "Au", "Au", "Au", "Au", "Au", "Au", "Au", "Nb", "Nb", "Nb", "Nb", "Nb", "Nb", "Au", "Au", "Au", "Au", "Au", "Au", "Au", "Au", "Au", "Au", "Au", "Au"], "cartesian_positions_angstrom": [[-0.488, 4.607, -16.226], [-9.214, 9.299, -16.205], [-5.92, 5.909, -16.212], [-3.889, 7.855, -16.207], [-7.262, 11.223, -16.2], [-2.558, 2.569, -16.208], [2.173, 4.004, -14.852], [-6.35, 8.479, -14.813], [-1.358, 7.534, -14.769], [-2.714, 4.885, -14.547], [-9.108, 7.187, -14.351], [0.973, 1.018, -14.009], [-0.875, 2.96, -13.935], [-7.348, 5.202, -13.838], [-4.698, 6.57, -13.769], [-8.18, 10.188, -13.746], [0.356, 5.676, -13.751], [-4.018, 3.965, -12.051], [-8.009, 8.109, -11.763], [0.01, 2.002, -11.562], [-8.008, 5.717, -11.353], [-4.022, 6.296, -11.276], [-8.017, 10.522, -11.242], [0.006, 5.62, -11.238], [-1.893, 1.935, -10.028], [1.907, 2.078, -10.022], [-6.018, 10.006, -9.922], [-2.001, 5.998, -9.895], [-6.026, 5.996, -9.903], [-10.008, 8.066, -8.537], [-2.001, 3.945, -8.527], [2.005, 4.011, -8.477], [-6.03, 8.015, -8.472], [-1.988, 8.001, -8.466], [-12.002, 8.014, -7.104], [-0.006, 4.01, -7.096], [-4.009, 8.014, -7.075], [-8.042, 8.043, -7.082], [-3.976, 3.982, -7.084], [0.001, 2.002, -5.668], [-8.019, 6.022, -5.669], [-8.012, 10.034, -5.656], [-0.003, 5.999, -5.654], [-4.004, 5.999, -5.668], [-6.011, 10.018, -4.25], [-2.004, 6.011, -4.25], [-6.011, 6.011, -4.25], [2.004, 2.004, -4.25], [-2.004, 2.004, -4.25], [-10.018, 8.014, -2.834], [-2.004, 8.014, -2.834], [-6.011, 8.014, -2.834], [2.004, 4.007, -2.834], [-2.004, 4.007, -2.834], [-4.007, 8.014, -1.417], [0.0, 4.007, -1.417], [-4.007, 4.007, -1.417], [-8.014, 8.014, -1.417], [0.0, 0.0, -1.417], [-8.014, 6.011, 0.0], [0.0, 6.011, 0.0], [-4.007, 6.011, 0.0], [-8.014, 10.018, 0.0], [0.0, 2.004, 0.0], [-2.004, 6.011, 1.417], [2.004, 2.004, 1.417], [-2.004, 2.004, 1.417], [-6.011, 6.011, 1.417], [-6.011, 10.018, 1.417], [-2.004, 8.014, 2.834], [2.004, 4.007, 2.834], [-2.004, 4.007, 2.834], [-6.011, 8.014, 2.834], [-10.018, 8.014, 2.834], [0.0, 4.007, 4.25], [-8.014, 8.014, 4.25], [0.0, 0.0, 4.25], [-4.007, 4.007, 4.25], [-4.007, 8.014, 4.25], [-0.006, 6.014, 5.674], [-8.029, 10.018, 5.666], [-0.008, 2.003, 5.654], [-3.995, 6.013, 5.666], [-7.999, 6.004, 5.674], [-6.014, 9.992, 7.063], [1.98, 2.03, 7.079], [-1.998, 2.013, 7.084], [-5.982, 5.976, 7.099], [-2.008, 6.031, 7.115], [-10.033, 8.009, 8.449], [-6.02, 7.994, 8.494], [-1.999, 4.005, 8.495], [1.946, 4.022, 8.511], [-5.959, 4.012, 8.557], [-8.029, 12.014, 9.842], [-8.048, 7.961, 9.898], [-4.017, 8.016, 9.942], [-0.058, 4.149, 10.008], [-3.927, 3.893, 10.051], [-0.125, 2.011, 11.209], [-7.961, 9.999, 11.262], [-3.555, 6.006, 11.254], [-8.372, 6.017, 11.38], [0.027, 6.0, 11.578], [-5.97, 6.02, 11.766], [1.964, 2.055, 12.376], [-7.305, 9.434, 13.72], [-0.366, 2.442, 13.739], [-3.849, 5.903, 13.762], [-8.736, 6.812, 13.884], [1.029, 5.102, 13.911], [-0.969, 6.938, 14.091], [-6.875, 4.876, 14.314], [2.856, 3.146, 14.693], [-10.627, 8.648, 14.769], [-5.627, 7.643, 14.866], [-2.184, 4.081, 14.88], [0.498, 3.496, 16.221], [-8.172, 8.258, 16.212], [-6.192, 10.21, 16.22], [-4.794, 4.864, 16.216], [-1.436, 1.535, 16.234], [-2.858, 6.799, 16.224], [-2.138, 4.19, 17.552], [-5.492, 7.534, 17.538], [-8.831, 10.894, 17.43], [-0.146, 6.193, 17.187], [-7.482, 5.517, 17.197], [-10.812, 8.862, 17.49], [-0.454, 2.51, 18.814], [-3.829, 5.849, 18.829], [-7.181, 9.231, 18.805], [1.482, 4.58, 18.749], [-1.817, 7.847, 18.703], [-9.095, 7.139, 18.73], [-9.824, 9.873, 20.113], [-1.155, 5.189, 20.115], [-4.481, 8.53, 20.096], [-7.825, 11.873, 20.12], [-3.157, 3.186, 20.115], [-6.489, 6.524, 20.092], [-0.546, 2.56, 21.475], [-3.82, 5.87, 21.505], [-7.106, 9.186, 21.479], [1.553, 4.472, 21.424], [-1.799, 7.862, 21.382], [-9.149, 7.227, 21.396], [-10.835, 8.87, 22.726], [-2.167, 4.191, 22.989], [-5.479, 7.527, 23.012], [-8.816, 10.859, 22.877], [-0.15, 6.175, 22.694], [-7.489, 5.521, 22.664]]}, "structure_relaxed_in_r2scan": {"lattice_angstrom": [[4.007, 4.007, 0.0], [-12.022, 8.015, 0.0], [6.42, -2.355, 40.301]], "species": ["Nb", "Nb", "Nb", "Nb", "Nb", "Nb", "Au", "Au", "Au", "Au", "Au", "Au", "Au", "Au", "Au", "Au", "Au", "Au", "Au", "Se", "Se", "Se", "Se", "Se", "Zn", "Zn", "Zn", "Zn", "Zn", "Se", "Se", "Se", "Se", "Se", "Zn", "Zn", "Zn", "Zn", "Zn", "Se", "Se", "Se", "Se", "Se", "Zn", "Zn", "Zn", "Zn", "Zn", "Se", "Se", "Se", "Se", "Se", "Zn", "Zn", "Zn", "Zn", "Zn", "Se", "Se", "Se", "Se", "Se", "Zn", "Zn", "Zn", "Zn", "Zn", "Se", "Se", "Se", "Se", "Se", "Zn", "Zn", "Zn", "Zn", "Zn", "Se", "Se", "Se", "Se", "Se", "Zn", "Zn", "Zn", "Zn", "Zn", "Se", "Se", "Se", "Se", "Se", "Zn", "Zn", "Zn", "Zn", "Zn", "Se", "Se", "Se", "Se", "Se", "Au", "Zn", "Au", "Au", "Au", "Au", "Au", "Au", "Au", "Au", "Au", "Au", "Au", "Nb", "Nb", "Nb", "Nb", "Nb", "Nb", "Au", "Au", "Au", "Au", "Au", "Au", "Au", "Au", "Au", "Au", "Au", "Au", "Nb", "Nb", "Nb", "Nb", "Nb", "Nb", "Au", "Au", "Au", "Au", "Au", "Au", "Au", "Au", "Au", "Au", "Au", "Au"], "cartesian_positions_angstrom": [[-0.473, 4.553, -16.256], [-9.213, 9.278, -16.238], [-5.865, 5.827, -16.193], [-3.891, 7.799, -16.206], [-7.288, 11.219, -16.245], [-2.505, 2.492, -16.244], [2.021, 3.799, -14.969], [-6.406, 8.452, -14.845], [-1.331, 7.314, -14.871], [-2.881, 4.927, -14.799], [-9.061, 7.07, -14.467], [0.969, 0.973, -14.045], [-0.899, 3.047, -13.938], [-7.257, 5.043, -13.812], [-4.792, 6.592, -13.705], [-8.175, 10.238, -13.767], [0.5, 5.627, -13.742], [-4.114, 4.077, -12.435], [-7.966, 8.013, -12.018], [-0.0, 2.03, -11.586], [-7.964, 5.67, -11.328], [-4.058, 6.249, -11.193], [-8.0, 10.391, -11.234], [0.003, 5.866, -11.231], [-1.879, 1.97, -10.024], [1.901, 2.07, -10.04], [-5.981, 10.01, -9.908], [-2.013, 5.992, -9.856], [-6.045, 5.992, -9.823], [-10.013, 8.068, -8.557], [-1.984, 3.956, -8.52], [2.002, 4.02, -8.52], [-6.037, 8.03, -8.456], [-1.995, 7.991, -8.434], [-12.013, 8.019, -7.121], [0.014, 4.013, -7.092], [-4.02, 8.015, -7.049], [-8.059, 8.055, -7.074], [-3.967, 3.984, -7.071], [0.003, 2.002, -5.677], [-8.02, 6.032, -5.668], [-8.014, 10.046, -5.662], [0.002, 5.999, -5.656], [-4.005, 5.998, -5.662], [-6.011, 10.018, -4.25], [-2.004, 6.011, -4.25], [-6.011, 6.011, -4.25], [2.004, 2.004, -4.25], [-2.004, 2.004, -4.25], [-10.018, 8.014, -2.834], [-2.004, 8.014, -2.834], [-6.011, 8.014, -2.834], [2.004, 4.007, -2.834], [-2.004, 4.007, -2.834], [-4.007, 8.014, -1.417], [0.0, 4.007, -1.417], [-4.007, 4.007, -1.417], [-8.014, 8.014, -1.417], [0.0, 0.0, -1.417], [-8.014, 6.011, 0.0], [0.0, 6.011, 0.0], [-4.007, 6.011, 0.0], [-8.014, 10.018, 0.0], [0.0, 2.004, 0.0], [-2.004, 6.011, 1.417], [2.004, 2.004, 1.417], [-2.004, 2.004, 1.417], [-6.011, 6.011, 1.417], [-6.011, 10.018, 1.417], [-2.004, 8.014, 2.834], [2.004, 4.007, 2.834], [-2.004, 4.007, 2.834], [-6.011, 8.014, 2.834], [-10.018, 8.014, 2.834], [0.0, 4.007, 4.25], [-8.014, 8.014, 4.25], [0.0, 0.0, 4.25], [-4.007, 4.007, 4.25], [-4.007, 8.014, 4.25], [-0.008, 6.015, 5.675], [-8.036, 10.02, 5.663], [-0.01, 2.006, 5.653], [-3.996, 6.015, 5.665], [-8.001, 6.006, 5.672], [-6.021, 10.008, 7.047], [1.975, 2.043, 7.078], [-1.998, 2.018, 7.08], [-5.984, 5.983, 7.087], [-2.011, 6.026, 7.111], [-10.046, 8.018, 8.443], [-6.022, 8.01, 8.479], [-2.0, 4.007, 8.502], [1.955, 4.035, 8.513], [-5.962, 4.015, 8.547], [-8.033, 12.008, 9.857], [-8.05, 7.979, 9.858], [-4.016, 8.041, 9.894], [-0.046, 4.15, 9.997], [-3.938, 3.883, 10.031], [-0.091, 2.024, 11.203], [-7.99, 9.984, 11.269], [-3.66, 6.015, 11.198], [-8.385, 6.049, 11.336], [0.003, 6.002, 11.584], [-6.028, 6.044, 11.988], [1.958, 1.993, 12.462], [-7.217, 9.352, 13.685], [-0.445, 2.484, 13.712], [-3.739, 5.897, 13.726], [-8.829, 6.916, 13.802], [1.047, 5.051, 13.884], [-0.98, 6.986, 14.052], [-6.979, 4.92, 14.425], [2.949, 3.103, 14.714], [-10.677, 8.735, 14.798], [-5.597, 7.523, 14.865], [-2.234, 4.035, 14.957], [0.506, 3.483, 16.195], [-8.142, 8.242, 16.167], [-6.172, 10.201, 16.181], [-4.75, 4.841, 16.201], [-1.436, 1.525, 16.216], [-2.816, 6.759, 16.221], [-2.11, 4.171, 17.622], [-5.476, 7.521, 17.536], [-8.826, 10.874, 17.455], [-0.125, 6.18, 17.236], [-7.467, 5.493, 17.225], [-10.801, 8.84, 17.518], [-0.434, 2.487, 18.871], [-3.814, 5.844, 18.863], [-7.157, 9.21, 18.81], [1.502, 4.555, 18.774], [-1.794, 7.837, 18.72], [-9.079, 7.128, 18.73], [-9.811, 9.853, 20.14], [-1.141, 5.171, 20.18], [-4.453, 8.518, 20.103], [-7.808, 11.859, 20.135], [-3.145, 3.17, 20.177], [-6.45, 6.518, 20.11], [-0.542, 2.544, 21.545], [-3.796, 5.844, 21.543], [-7.081, 9.162, 21.49], [1.526, 4.483, 21.463], [-1.783, 7.834, 21.403], [-9.138, 7.21, 21.404], [-10.815, 8.858, 22.742], [-2.161, 4.172, 23.05], [-5.445, 7.529, 22.999], [-8.8, 10.841, 22.796], [-0.146, 6.165, 22.774], [-7.449, 5.537, 22.662]]}}, {"contact_face": "(11-20)", "contact_strains_percent": [5.3, 3.3], "area_angstrom2": 48.2, "formula": "Au22Nb14Se27Zn22", "electron_barrier_eV": 1.44, "hole_barrier_eV": 0.85, "interface_energy_J_per_m2": 1.01, "rough_electron_barriers_at_the_semiconductors_upper_and_lower_faces_from_the_field_in_its_middle_eV": [1.23, 1.65], "k_mesh": [6, 4, 1], "largest_force_eV_per_angstrom": 0.108, "relaxation_settled": true, "thickest_mixed_layer_angstrom": 0.0, "contact_atoms": 36, "contact_atoms_over_3.6_angstrom_from_the_semiconductors": 24, "structure_from_the_learned_potential": {"lattice_angstrom": [[4.007, 4.007, 0.0], [-8.015, 4.007, 0.0], [1.205, -0.97, 37.465]], "species": ["Nb", "Nb", "Au", "Au", "Au", "Au", "Au", "Nb", "Nb", "Au", "Au", "Nb", "Se", "Se", "Se", "Zn", "Zn", "Se", "Se", "Se", "Zn", "Zn", "Zn", "Se", "Se", "Se", "Zn", "Zn", "Zn", "Se", "Se", "Se", "Zn", "Zn", "Zn", "Se", "Se", "Se", "Zn", "Zn", "Zn", "Se", "Se", "Se", "Zn", "Zn", "Zn", "Se", "Se", "Se", "Zn", "Zn", "Zn", "Se", "Se", "Se", "Zn", "Zn", "Se", "Se", "Se", "Nb", "Nb", "Nb", "Au", "Au", "Au", "Au", "Au", "Au", "Au", "Nb", "Nb", "Nb", "Nb", "Au", "Au", "Au", "Au", "Nb", "Nb", "Au", "Au", "Au", "Au"], "cartesian_positions_angstrom": [[-3.121, 2.776, -15.42], [-1.168, 4.89, -15.369], [-0.062, 1.974, -15.394], [1.914, 3.982, -15.377], [-4.016, 6.102, -15.248], [-6.023, 4.043, -15.161], [-1.195, 3.178, -13.156], [-0.216, 0.175, -13.202], [1.861, 2.081, -13.196], [-3.814, 4.176, -13.199], [0.982, 4.96, -13.033], [-1.849, 6.234, -12.972], [-4.14, 6.225, -11.479], [0.15, 1.81, -11.226], [-0.348, 5.968, -11.038], [-2.205, 2.095, -9.677], [-5.9, 5.948, -9.527], [-2.037, 4.153, -8.573], [-5.984, 3.846, -8.53], [2.01, 4.045, -8.434], [-3.994, 3.996, -7.114], [-0.122, 3.998, -7.093], [-7.904, 4.025, -7.062], [-4.007, 6.008, -5.664], [0.001, 2.013, -5.654], [-0.001, 6.002, -5.66], [-2.004, 2.004, -4.25], [-2.004, 6.011, -4.25], [2.004, 2.004, -4.25], [-2.004, 4.007, -2.834], [-6.011, 4.007, -2.834], [2.004, 4.007, -2.834], [0.0, 0.0, -1.417], [0.0, 4.007, -1.417], [-4.007, 4.007, -1.417], [0.0, 2.004, 0.0], [0.0, 6.011, 0.0], [-4.007, 6.011, 0.0], [-2.004, 6.011, 1.417], [2.004, 2.004, 1.417], [-2.004, 2.004, 1.417], [-6.011, 4.007, 2.834], [2.004, 4.007, 2.834], [-2.004, 4.007, 2.834], [0.0, 4.007, 4.25], [-4.007, 4.007, 4.25], [-8.014, 4.007, 4.25], [0.012, 6.0, 5.666], [-4.022, 6.018, 5.663], [0.015, 2.006, 5.691], [-1.999, 6.148, 7.047], [-1.998, 1.935, 7.079], [-5.988, 5.928, 7.14], [-2.126, 4.03, 8.385], [-6.213, 3.998, 8.568], [2.108, 3.979, 8.604], [-0.086, 3.955, 9.502], [-4.178, 4.312, 9.691], [-3.945, 6.189, 11.148], [-3.638, 1.911, 11.207], [0.005, 2.185, 11.341], [2.223, 3.997, 11.486], [0.053, 4.144, 13.221], [-1.923, 2.063, 13.281], [-2.997, 5.052, 13.193], [-7.01, 4.783, 13.453], [-4.927, 2.974, 13.305], [2.652, 3.307, 14.184], [-1.947, 4.035, 15.478], [0.194, 2.307, 15.533], [0.32, 5.802, 15.504], [-4.871, 4.801, 15.467], [-2.799, 6.846, 15.468], [0.025, 4.079, 17.726], [-1.916, 2.04, 17.679], [-6.911, 4.818, 17.61], [-5.169, 7.124, 17.19], [-4.901, 2.958, 17.702], [-3.074, 5.133, 17.74], [-2.841, 7.009, 19.969], [-4.91, 5.029, 19.9], [-1.929, 3.946, 19.924], [-3.884, 1.925, 19.982], [0.059, 2.001, 19.801], [2.13, 3.938, 19.72]]}, "structure_relaxed_in_r2scan": {"lattice_angstrom": [[4.007, 4.007, 0.0], [-8.015, 4.007, 0.0], [1.213, -0.973, 37.453]], "species": ["Nb", "Nb", "Au", "Au", "Au", "Au", "Au", "Nb", "Nb", "Au", "Au", "Nb", "Se", "Se", "Se", "Zn", "Zn", "Se", "Se", "Se", "Zn", "Zn", "Zn", "Se", "Se", "Se", "Zn", "Zn", "Zn", "Se", "Se", "Se", "Zn", "Zn", "Zn", "Se", "Se", "Se", "Zn", "Zn", "Zn", "Se", "Se", "Se", "Zn", "Zn", "Zn", "Se", "Se", "Se", "Zn", "Zn", "Zn", "Se", "Se", "Se", "Zn", "Zn", "Se", "Se", "Se", "Nb", "Nb", "Nb", "Au", "Au", "Au", "Au", "Au", "Au", "Au", "Nb", "Nb", "Nb", "Nb", "Au", "Au", "Au", "Au", "Nb", "Nb", "Au", "Au", "Au", "Au"], "cartesian_positions_angstrom": [[-3.182, 2.828, -15.381], [-1.103, 4.926, -15.399], [-0.051, 1.948, -15.373], [1.935, 3.947, -15.392], [-4.012, 6.062, -15.224], [-6.04, 4.021, -15.2], [-1.269, 3.113, -13.205], [-0.22, 0.169, -13.162], [1.871, 2.079, -13.165], [-3.867, 4.158, -13.083], [0.908, 4.911, -13.09], [-1.882, 6.183, -13.005], [-4.154, 6.254, -11.395], [0.137, 1.83, -11.196], [-0.314, 6.041, -11.088], [-2.167, 2.082, -9.666], [-5.928, 5.956, -9.492], [-2.025, 4.164, -8.593], [-5.979, 3.831, -8.541], [2.006, 4.054, -8.406], [-3.987, 3.998, -7.126], [-0.138, 4.006, -7.079], [-7.884, 4.02, -7.051], [-4.005, 6.002, -5.667], [0.001, 2.015, -5.658], [-0.001, 6.011, -5.662], [-2.004, 2.004, -4.25], [-2.004, 6.011, -4.25], [2.004, 2.004, -4.25], [-2.004, 4.007, -2.834], [-6.011, 4.007, -2.834], [2.004, 4.007, -2.834], [0.0, 0.0, -1.417], [0.0, 4.007, -1.417], [-4.007, 4.007, -1.417], [0.0, 2.004, 0.0], [0.0, 6.011, 0.0], [-4.007, 6.011, 0.0], [-2.004, 6.011, 1.417], [2.004, 2.004, 1.417], [-2.004, 2.004, 1.417], [-6.011, 4.007, 2.834], [2.004, 4.007, 2.834], [-2.004, 4.007, 2.834], [0.0, 4.007, 4.25], [-4.007, 4.007, 4.25], [-8.014, 4.007, 4.25], [0.016, 6.002, 5.662], [-4.021, 6.018, 5.66], [0.014, 2.009, 5.69], [-1.991, 6.152, 7.037], [-2.002, 1.93, 7.081], [-5.988, 5.933, 7.135], [-2.126, 4.035, 8.381], [-6.222, 4.0, 8.553], [2.133, 3.983, 8.607], [-0.072, 3.899, 9.468], [-4.189, 4.353, 9.657], [-3.931, 6.183, 11.171], [-3.602, 1.927, 11.192], [0.055, 2.194, 11.351], [2.245, 4.006, 11.488], [0.064, 4.21, 13.251], [-1.929, 2.01, 13.276], [-2.95, 5.021, 13.18], [-7.066, 4.702, 13.403], [-4.912, 2.986, 13.301], [2.566, 3.408, 14.361], [-1.921, 4.038, 15.478], [0.154, 2.246, 15.47], [0.295, 5.84, 15.528], [-4.874, 4.819, 15.444], [-2.781, 6.885, 15.454], [0.026, 3.99, 17.7], [-1.88, 2.049, 17.667], [-6.878, 4.904, 17.599], [-5.072, 7.12, 17.282], [-4.934, 2.993, 17.692], [-3.051, 5.108, 17.729], [-2.81, 7.043, 19.938], [-4.88, 4.961, 19.936], [-1.904, 3.939, 19.916], [-3.884, 1.932, 19.925], [0.054, 1.96, 19.832], [2.09, 3.941, 19.752]]}}], "notes_on_the_results": {"notes": ["in cells 1, 2, 3 and 4 the two interfaces together are rich in the semiconductor's anions, as the search could choose among a face's endings and add atoms; a real contact with fewer to draw on could have another barrier", "the search could add or remove atoms at the chemical potentials given, as if from a reservoir, and the interface energy includes what that gained; had the two crystals been their only source, with pure elements left over, the same cells would give 1.71 J/m², or less if those elements reacted in turn", "the calculated gap is 0.2 to 0.4 eV narrower than the measured one"]}, "run_times": ["structure search with the learned potential PET-MAD, 5 runs (85 to 182 atoms): 413 to 984 s each on 16 vCPUs (AMD EPYC).", "r²SCAN relaxation in our DFT code (182 atoms): 711 s on 60 vCPUs (Intel Xeon).", "r²SCAN single point in our DFT code (182 atoms): 643 s on 60 vCPUs (Intel Xeon).", "r²SCAN relaxation in our DFT code, 3 runs (85 to 153 atoms): 220 to 893 s each on 16 vCPUs (AMD EPYC).", "r²SCAN single point in our DFT code, 2 runs (85 to 115 atoms): 223 to 327 s each on 16 vCPUs (Intel Xeon).", "r²SCAN single point in our DFT code (153 atoms): 188 s on 60 vCPUs (Intel Xeon)."]}